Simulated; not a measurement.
{"formula": "CaVO2(PO4)", "space_group": "P2_1/c", "property": "electric field gradients and quadrupole couplings", "method": {"name": "r²SCAN", "program": "dft", "known_error": "In our tests on 74 crystals, 83 quadrupole couplings of various elements lay typically 10% from the measured ones, and within 25% four times in five, though small ones can be far off."}, "notes": ["The gradients are for atoms at rest. Vzz is the tensor's principal value of largest size. A coupling is the size of eQVzz/h, for the isotope's tabulated quadrupole moment Q (Stone, IAEA, INDC(NDS)-0833, 2021). A site's number counts its element's sites in the structure's order.", "The remaining notes are on the crystal's structure and ground state.", "In our tests on thirteen oxides of pentavalent V, the gap in r²SCAN was from 13% narrower than the measured one to 30% wider, and more often wider."], "caution": "Some of these results are doubtful; see the notes after them.", "structure": {"cell": {"a": 5.366, "b": 9.492, "c": 8.367, "beta": 94.83}, "sites": [["Ca", "4e", 0.1161, 0.1888, 0.4443], ["V", "4e", 0.3349, 0.5951, 0.4102], ["P", "4e", 0.3377, 0.5954, 0.7911], ["O", "4e", 0.0673, 0.6494, 0.3258], ["O", "4e", 0.1207, 0.561, 0.8883], ["O", "4e", 0.2475, 0.6559, 0.6221], ["O", "4e", 0.3067, 0.077, 0.9541], ["O", "4e", 0.489, 0.2064, 0.6227], ["O", "4e", 0.4803, 0.0457, 0.2718]], "relaxed_in": "r²SCAN", "starting_structure": "a guess, made by putting other elements into another crystal's structure, and relaxing or resizing it with learned potentials"}, "values": {"sites": {"Ca": {"Vzz_1e21_V_per_m2": 2.23, "asymmetry": 0.82, "isotope": "43Ca", "quadrupole_coupling_size_MHz": 2.2, "highest_NQR_line_MHz": 0.438}, "V": {"Vzz_1e21_V_per_m2": -7.08, "asymmetry": 0.62, "Vzz_axis": "at 32° to its shortest bond (to O)", "isotope": "51V", "quadrupole_coupling_size_MHz": 8.9, "highest_NQR_line_MHz": 1.83}, "P": {"Vzz_1e21_V_per_m2": 2.38, "asymmetry": 0.99}, "O1": {"Vzz_1e21_V_per_m2": 2.38, "asymmetry": 0.49, "isotope": "17O", "quadrupole_coupling_size_MHz": 1.48, "highest_NQR_line_MHz": 0.424}, "O2": {"Vzz_1e21_V_per_m2": 8.02, "asymmetry": 0.21, "isotope": "17O", "quadrupole_coupling_size_MHz": 4.97, "highest_NQR_line_MHz": 1.48}, "O3": {"Vzz_1e21_V_per_m2": 9.79, "asymmetry": 0.48, "isotope": "17O", "quadrupole_coupling_size_MHz": 6.06, "highest_NQR_line_MHz": 1.74}, "O4": {"Vzz_1e21_V_per_m2": 1.54, "asymmetry": 0.76, "isotope": "17O", "quadrupole_coupling_size_MHz": 0.953, "highest_NQR_line_MHz": 0.262}, "O5": {"Vzz_1e21_V_per_m2": 8.12, "asymmetry": 0.66, "isotope": "17O", "quadrupole_coupling_size_MHz": 5.03, "highest_NQR_line_MHz": 1.41}, "O6": {"Vzz_1e21_V_per_m2": 8.83, "asymmetry": 0.43, "isotope": "17O", "quadrupole_coupling_size_MHz": 5.46, "highest_NQR_line_MHz": 1.59}}}, "ground_state": {"method": "r²SCAN", "program": "dft", "energy_above_hull_meV_per_atom": 0, "magnetic_order": "none"}, "notes_on_the_results": {"notes": ["By Löwdin's projections, V's d orbitals hold 3.19 electrons, and dxy + dx²−y² − (dxz + dyz)/2 − dz² is −0.24, with z along the axis of Vzz. These counts move charge from anions to cations, so they compare only between sites with like neighbours, and to about 0.03 electron. A positive imbalance makes Vzz more positive, but uneven p orbitals, which aren't counted, often outweigh it.", "Where the asymmetry is near 1, Vzz's sign and axis say little."]}, "run_times": {"this_property": ["r²SCAN single point with electric field gradients (36 atoms, 84 k-points): 16 s on 16 vCPUs (AMD EPYC).", "r²SCAN single point (36 atoms, 84 k-points): 26 s on 16 vCPUs (AMD EPYC).", "Together these used 11 vCPU-minutes."]}}